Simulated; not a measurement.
{"formula": "NaCu2(SO4)2(OH)·H2O", "space_group": "Cm", "property": "relaxed structure and formation energy", "method": {"name": "r²SCAN", "program": "dft", "known_error": "On oxides and halides in our tests, it missed measured formation enthalpies by 0.07 eV per atom and volumes by 1% on average. Its competing phases and elements may have used any of our builds. Put on one zero, their energies agreed within 0.13 meV per atom in nine of ten, but about one magnetic run in fifty ended in another state."}, "notes": ["A learned potential took the relaxation's first steps, and DFT finished it. No distortion of lower symmetry was looked for, except any that an order of spins or orbitals brings, so the crystal may be unstable against one.", "The hull is built from a list of measured and predicted phases of these elements, in the same method. Most of those were relaxed by a learned potential and then loosely by DFT, which in a few left the potential's cell as it was.", "In our tests the cohesive energies of 22 transition metals missed by 0.4 eV per atom on average, and a compound carries its elements' errors in proportion.", "A label such as H1 counts that element's sites, in the structure's order.", "The relaxed crystal is itself among the listed phases, one from the Materials Project.", "r²SCAN can choose the wrong magnetic order, or give one to a crystal that really has none."], "caution": "Some of these results are doubtful; see the notes after them.", "structure": {"cell": {"a": 8.845, "b": 6.161, "c": 7.554, "beta": 119.71}, "sites": [["Na", "2a", 0.0001, 0, 0], ["Cu", "4b", 0.2481, 0.2476, 0.501], ["H", "2a", 0.2068, 0, 0.7203], ["H", "2a", 0.7878, 0, 0.2732], ["H", "2a", 0.9815, 0, 0.4896], ["S", "2a", 0.4094, 0, 0.1962], ["S", "2a", 0.5895, 0, 0.8038], ["O", "2a", 0.1551, 0, 0.5712], ["O", "2a", 0.2862, 0, 0.9788], ["O", "2a", 0.3128, 0, 0.3097], ["O", "2a", 0.6879, 0, 0.6923], ["O", "2a", 0.7119, 0, 0.0217], ["O", "2a", 0.8402, 0, 0.4235], ["O", "4b", 0.022, 0.3014, 0.2505], ["O", "4b", 0.4771, 0.1986, 0.7486]], "relaxed_in": "r²SCAN", "before_relaxation": {"source": "a calculated one from the Alexandria database", "space_group": "Cm", "cell": {"a": 9.019, "b": 6.267, "c": 7.703, "beta": 120.95}, "sites": [["Na", "2a", 0, 0, 0], ["Cu", "4b", 0.2484, 0.2469, 0.5006], ["H", "2a", 0.2115, 0, 0.7198], ["H", "2a", 0.7842, 0, 0.2737], ["H", "2a", 0.9816, 0, 0.4903], ["S", "2a", 0.4093, 0, 0.1931], ["S", "2a", 0.5899, 0, 0.8069], ["O", "2a", 0.1549, 0, 0.5693], ["O", "2a", 0.2867, 0, 0.9747], ["O", "2a", 0.3132, 0, 0.3022], ["O", "2a", 0.6876, 0, 0.6998], ["O", "2a", 0.7116, 0, 0.0257], ["O", "2a", 0.8402, 0, 0.4252], ["O", "4b", 0.0219, 0.3028, 0.2482], ["O", "4b", 0.4771, 0.197, 0.7508]]}}, "values": {"formation_energy_eV_per_atom": -1.328, "energy_above_hull_meV_per_atom": 0, "cohesive_energy_eV_per_atom": 4.12, "band_gap_eV": 1.52, "gap_is_direct": false, "least_direct_gap_eV": 1.6, "density_g_per_cm3": 3.5, "volume_Å3_per_atom": 9.93, "magnetic_order": "antiferromagnetic", "kind_of_order_is_decided_in_this_method": true, "net_moment_μB_per_formula_unit": 0.0, "dimensions_of_bonding": 3, "is_polar": true, "nearest_neighbours_Å": {"H–O": 0.98, "S–O": 1.45, "Cu–O": 1.93, "Na–O": 2.58}, "neighbours": {"Na": "8 O at 2.58 to 2.63 Å", "Cu": "6 O (4 at 1.93 to 1.98 and 2 at 2.36 Å) [CuO₆ octahedron, uneven bonds, angles 85 to 96°]", "H1 and H2": "1 O at 0.98 to 0.99 Å, facing 1 O at 1.67 to 1.72 Å (O–H···O 176 to 177°)", "H3": "2 O at 1.09 and 1.34 Å (180° apart)", "S1 and S2": "4 O at 1.45 to 1.50 Å", "O1": "2 H at 0.98 and 1.34 Å (108° apart) and 2 Cu at 1.93 Å (Cu–O–Cu 105°)", "O2 and O5": "1 S at 1.45 Å and 1 Na at 2.61 to 2.63 Å", "O3 and O4": "1 S at 1.48 Å, 2 Cu at 2.36 Å and 1 Na at 2.58 to 2.59 Å", "O6": "2 H at 0.99 and 1.09 Å (108° apart) and 2 Cu at 1.97 Å (Cu–O–Cu 104°)", "O7 and O8": "1 S at 1.50 Å, 1 Cu at 1.98 Å (S–O–Cu 128°) and 1 Na at 2.59 Å"}, "shortest_distances_of_other_pairs_Å": {"Cu–Cu": 3.05, "Na–Cu": 3.64}, "lowest_mixture_of_other_formulas": [{"formula": "CuSO4·H2O", "space_group": "P-1", "share_of_atoms": 0.5, "formation_energy_eV_per_atom": -1.187, "structure_is_from": "the Materials Project"}, {"formula": "Na2Cu(SO4)2·2H2O", "space_group": "P2_1/c", "share_of_atoms": 0.264, "formation_energy_eV_per_atom": -1.465, "structure_is_from": "the Materials Project"}, {"formula": "Na2Cu(SO4)2", "space_group": "P-1", "share_of_atoms": 0.181, "formation_energy_eV_per_atom": -1.644, "structure_is_by_analogy": true}, {"formula": "CuO", "space_group": "C2/c", "share_of_atoms": 0.056, "formation_energy_eV_per_atom": -0.771, "structure_is_from": "the Materials Project"}], "energy_above_that_mixture_meV_per_atom": -8}, "measured": ["Measured on NaCu2(SO4)2(OH)(H2O) (natrochalcite, C2/m): density 3.54 g/cm³ (calculated from measured cell, X-ray cell).", "Measured on NaCu2(SO4)2(OH)(H2O) (natrochalcite, C2/m): density 3.487 g/cm³ (calculated from X-ray cell)."], "notes_on_the_results": {"notes": ["The lowest orders that were compared lie within 1 meV per magnetic atom of each other, so in this method the crystal would order only below about 10 K, if at all, unless other pairs of spins couple more strongly.", "Through its 8 O, Na shares edges with 4 Cu and 2 S, and corners with 4 S. Through its 6 O, Cu shares edges with 2 Na and 2 Cu, and corners with 4 S. Through its 4 O, each S shares an edge with 1 Na, and corners with 2 Na and 4 Cu.", "The formation energy is relative to bcc Na, fcc Cu, H₂ molecules, orthorhombic S₈ and O₂ molecules.", "Another structure of this formula, one from the Materials Project in space group C2/m, is level with the crystal, and has nearly the same volume.", "The band gap is indirect, from the zone-boundary point k = (0, 0, 0.5) to the zone-boundary point k = (0.5, 0.5, 0). The least direct gap lies at the zone-boundary point k = (0, 0, 0.5). Here k is in the reciprocal axes of the conventional cell.", "Without a U, the gap in r²SCAN of a compound with moments on an open d shell can be several times too narrow."]}, "run_times": {"relaxation_and_ground_state": ["The learned potential PET-MAD, first guess at the structure, which DFT may not use (18 atoms): 14 s on 4 vCPUs (AMD EPYC).", "r²SCAN single point, 7 runs (18 atoms): from 14 s (45 k-points, light settings) to 27 s (60 k-points, spin-polarised) on 4 vCPUs (Intel Xeon), summing to 2.5 min.", "r²SCAN single point, 8 runs (36 atoms, 24 k-points, spin-polarised, light settings): 10 to 16 s each on 16 vCPUs (Intel Xeon), summing to 1.9 min.", "r²SCAN relaxation, 4 runs (18 atoms, spin-polarised): from 23 s (60 k-points, 5 steps) to 65 s (245 k-points, 6 steps) on 16 vCPUs (Intel Xeon), summing to 2.6 min.", "r²SCAN single point with band energies, 2 runs (18 atoms, 245 k-points, spin-polarised): 51 s (bands at 67 k-points) and 76 s (bands at 186 k-points) on 16 vCPUs (Intel Xeon).", "Together these used 1.9 vCPU-hours."]}}